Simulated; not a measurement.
{"formula": "Ge5F12", "space_group": "P2_1/c", "property": "spin–orbit splittings at the band edges", "method": {"name": "r²SCAN with spin–orbit coupling", "program": "dft", "known_error": "In our tests on 11 semiconductors with no atom heavier than tellurium, r²SCAN's split-off energies were typically 5% under the measured ones (in Carrier and Wei, arXiv:cond-mat/0403409), while its gaps are usually too narrow, and its spin splittings have had only one test against measurement (Sakano et al., arXiv:1205.3005)."}, "notes": ["The bands, and so the gap, were made self-consistent with spin–orbit coupling, with no atom moved.", "The crystal has an inversion, which with time reversal keeps every level twofold, so no band's spins are split.", "Coordinates of k are in the reciprocal axes of the conventional cell.", "The remaining notes are on the crystal's structure and ground state.", "The gap of a halide in r²SCAN is typically 25 to 35% too narrow, by our tests."], "caution": "The crystal's structure or ground state is in some doubt; see the notes after the results.", "values": {"r²SCAN_gap_without_the_coupling_eV": 5.01, "r²SCAN_gap_with_the_coupling_eV": 5.01, "valence_top_at": "near k = (0.38, 0, 0.46)", "conduction_bottom_at": "near k = (0.17, 0.42, −0.5)", "valence_spin_splitting_meV": 0, "valence_spin_splitting_coefficient_α_eV_Å": 0, "conduction_spin_splitting_meV": 0, "conduction_spin_splitting_coefficient_α_eV_Å": 0}, "structure": {"cell": {"a": 8.447, "b": 7.688, "c": 7.903, "beta": 93.68}, "sites": [["Ge", "2a", 0, 0, 0], ["Ge", "4e", 0.2026, 0.0584, 0.6282], ["Ge", "4e", 0.3927, 0.6344, 0.6765], ["F", "4e", 0.0458, 0.1424, 0.1706], ["F", "4e", 0.1385, 0.6578, 0.5952], ["F", "4e", 0.1624, 0.0965, 0.8856], ["F", "4e", 0.3329, 0.567, 0.8811], ["F", "4e", 0.3473, 0.6247, 0.2324], ["F", "4e", 0.3717, 0.2045, 0.6664]], "relaxed_in": "r²SCAN", "starting_structure": "a calculated one from the Open Quantum Materials Database"}, "ground_state": {"method": "r²SCAN", "program": "dft", "energy_above_hull_meV_per_atom": 0, "magnetic_order": "none"}, "notes_on_the_results": {"notes": ["Without the coupling, neither edge is a threefold level that lies clear of the other bands, so no split-off energy is given.", "The remaining notes are on the crystal's structure and ground state.", "The crystal's relaxation moved far from the starting structure."]}, "run_times": {"this_property": ["r²SCAN+SOC single point with band energies (34 atoms, 3×3×3 k-mesh, with a search for the band edges over many further k-points): 46 s on 16 vCPUs (Intel Xeon)."]}}